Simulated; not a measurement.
{"formula": "CaCuAl3", "space_group": "I4mm", "property": "orbital make-up of the electronic states", "method": {"name": "r²SCAN, with Löwdin's projections of the states", "program": "our DFT code", "known_error": "In our tests on 61 crystals, our DFT code and VASP agreed within 0.05 eV on a centre and 1 point on a share nine times in ten, but another choice of orbitals often changes a share by 10 to 60% of itself, and typically moves a centre by 0.1 eV, or by 0.3 for an early metal's d and 0.7 for a metal's p."}, "notes": ["Our DFT code projects the states on free atoms' orbitals, made orthogonal by Löwdin's method, and our own script averages over energy, so counts and shares are approximate.", "A shell's centre is the mean energy of the middle 80% of its filled states, over all its element's atoms, and its marks are the means around their 10% and 90% points. Its count includes its share of the bonds, so a formally empty shell has one too.", "Energies are from the Fermi level, and states are counted down to −12 eV, or −17 for Al 3p. A shell may have gaps between its marks, so its centre is a mean and needn't be a level. Weight in a distant band can pull a mark far out, and the centre too.", "Densities of states are of both spins, and are converged to about 5%, except beside narrow peaks and in dips. Those at the Fermi level are averaged over about 0.1 eV, so beside a steep edge they take in its tail.", "The rest of the states lies in shells that aren't named, such as most elements' outer s, or in no orbital, as between the atoms. Most metals' empty p shells aren't projected on, so their neighbours' counts and shares take in part of that weight.", "The empty d shell of Ca is projected on for the shares, and not for the counts.", "The d shell of Ca is wide enough to take in part of the neighbours' states, so its weight at the Fermi level can be too high."], "values": {"filled_shells": {"Cu 3d": {"electrons_per_atom": 9.7, "centre_eV": -3.56, "lower_mark_eV": -4.1, "upper_mark_eV": -2.8}, "Al 3p": {"electrons_per_atom": 2.5, "centre_eV": -2.9, "lower_mark_eV": -6.8, "upper_mark_eV": -0.5}}, "states_at_the_fermi_level_per_eV_per_atom": 0.34, "mean_states_per_eV_per_atom_in_ranges_from_the_fermi_level": {"−1.5 to 0 eV": 0.46, "−0.3 to 0 eV": 0.37, "0 to 0.3 eV": 0.32, "0 to 1.5 eV": 0.25}, "shares_at_the_fermi_level_percent": {"Al 3p": 62, "Ca 3d": 19, "Cu 3d": 4, "the rest": 15}, "states_at_the_fermi_level_per_eV_per_atom_of_its_element": {"Ca 3d": 0.32, "Cu 3d": 0.074, "Al 3p": 0.36}}, "structure": {"cell": {"a": 4.133, "c": 11.076}, "sites": [["Ca", "2a", 0, 0, 0], ["Cu", "2a", 0, 0, 0.3871], ["Al", "2a", 0, 0, 0.6065], ["Al", "4b", 0, 0.5, 0.2619]], "relaxed_in": "r²SCAN", "starting_structure": "a calculated one from the Alexandria database"}, "ground_state": {"method": "r²SCAN", "program": "our DFT code", "energy_above_hull_meV_per_atom": 21, "magnetic_order": "none"}, "notes_on_the_results": {"notes": ["Within 1.5 eV of the Fermi level the density of states, per eV and atom and averaged over about 0.1 eV, is highest (0.57) at −1.15 eV. Within 1.5 eV of the Fermi level it is lowest (0.15) at +1.00 eV."]}, "run_times": {"this_property": ["Our DFT code, r²SCAN single point with density of states, 2 runs (5 atoms, 9×9×9 k-mesh, 17×17×17 k-mesh for the density of states): 35 to 40 s each on 4 vCPUs (AMD EPYC).", "Of these, the runs added for the analysis of the shells (methods run: r²SCAN) used 2.3 vCPU-minutes.", "Of these, the runs added for the analysis of the Fermi level (methods run: r²SCAN) used 2.7 vCPU-minutes.", "A calculation may also rest on runs that weren't added for it."]}}